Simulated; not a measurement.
{"formula": "Ti3AuIn2", "space_group": "P4/mmm", "property": "orbital make-up of the electronic states", "method": {"name": "r²SCAN, with Löwdin's projections of the states", "program": "our DFT code", "known_error": "In our tests on 61 crystals, our DFT code and VASP agreed within 0.05 eV on a centre and 1 point on a share nine times in ten, but another choice of orbitals often changes a share by 10 to 60% of itself, and typically moves a centre by 0.1 eV, or by 0.3 for an early metal's d and 0.7 for a metal's p."}, "notes": ["Our DFT code projects the states on free atoms' orbitals, made orthogonal by Löwdin's method, and our own script averages over energy, so counts and shares are approximate.", "The values leave out spin–orbit coupling.", "The remaining notes are on the crystal's structure and ground state.", "r²SCAN can give a metal moments that are too large, or that the real one lacks, and can choose the wrong order."], "values": {"filled_shells": null, "shares_at_the_fermi_level_percent": null}, "structure": {"cell": {"a": 2.972, "c": 12.595}, "sites": [["Ti", "1a", 0, 0, 0], ["Ti", "2g", 0, 0, 0.3484], ["Au", "1d", 0.5, 0.5, 0.5], ["In", "2h", 0.5, 0.5, 0.1737]], "relaxed_in": "r²SCAN", "starting_structure": "a calculated one from the Alexandria database"}, "ground_state": {"method": "r²SCAN", "program": "our DFT code", "energy_above_hull_meV_per_atom": 23, "magnetic_order": "ferrimagnetic"}, "notes_on_the_results": {"notes": ["A run for this analysis departs from the ground state's: a moment differs by 0.41 μB. So one of the two isn't converged, or they are in different states. For that reason its figures, which follow, don't count as the crystal's values. Filled states per atom, of the shells that this analysis covers, with their centre, and in brackets their mean energies around the 10% and the 90% mark: Ti 3d, 2.9 electrons at −1.51 eV (−4.68 to −0.28); Au 5d, 9.5 electrons at −5.23 eV (−6.30 to −3.55); In 5s, 1.1 electrons at −6.34 eV (−9.07 to −2.81); In 5p, 2.5 electrons at −3.22 eV (−7.28 to −1.12). Energies are from the Fermi level, and states are counted down to −12 eV, or −17 for Ti 3d, In 5s and In 5p. A shell may have gaps between its marks, and a little weight in a distant band can pull either one far out.", "A run for this analysis departs from the ground state's: a moment differs by 0.41 μB. So one of the two isn't converged, or they are in different states. For that reason its figures, which follow, don't count as the crystal's values. States at the Fermi level, per eV and per atom of each element: Ti 3d 0.733, Au 5d 0.088, In 5s 0.011 and In 5p 0.073. So the states there are 82% Ti 3d, 3% Au 5d, 1% In 5s, 5% In 5p and 8% in other orbitals. All the states, of both spins, per eV and atom: 0.446 at the Fermi level. Below it they average 0.620 over 0.3 eV and 0.752 over 1.5 eV, and above it 0.551 and 1.027. Within 1.5 eV of the Fermi level, and averaged over about 0.1 eV, that density is highest (1.67) at the upper end of that range. It is lowest (0.45) at the Fermi level."]}, "run_times": {"this_property": ["Our DFT code, r²SCAN single point with density of states, 4 runs (6 atoms, 2,904-point k-mesh for the density of states, spin-polarised): from 26 s (432 k-points) to 3.6 min (1,620 k-points) on 16 vCPUs (AMD EPYC), summing to 7.7 min."]}}